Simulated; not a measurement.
{"formula": "MnFeCoGe", "space_group": "F-43m", "property": "magnetic ground state among collinear orders", "method": {"name": "r²SCAN", "program": "dft", "known_error": "On metals of V to Ni other than oxides and halides in our tests, it told rightly whether a magnet has a net moment or is an antiferromagnet in 82 of 96, made strong magnets' net moments 14% too large on average, and gave moments to 13 of 22 that have no magnetic order. Its competing phases and elements may have used any of our builds. Put on one zero, their energies agreed within 0.13 meV per atom in nine of ten, but about one magnetic run in fifty ended in another state."}, "notes": ["The moments are spins alone, and a site's is that within a sphere whose radius is about 0.4 of its atom's shortest bond.", "Moments that are too large can reverse the polarisation's sign, as they do in iron.", "r²SCAN puts the magnetic metals Cr, Fe and Co too low in energy beside many of their compounds, so one that has been made can seem unstable, most of all where that element is among its competing phases.", "In our tests r²SCAN made most magnetic metals' net moments too large, a few by over half. A weak moment can be several times too large, and even a large one may not be real."], "caution": "Some of these results are doubtful; see the notes after them.", "values": {"magnetic_order": "ferromagnetic", "kind_of_order_is_decided_in_this_method": true, "net_moment_μB_per_formula_unit": 7.12, "magnetisation_T": 1.71, "site_moments_μB": {"Mn": 3.01, "Fe": 2.71, "Co": 1.57, "Ge": -0.05}, "spin_polarisation_at_fermi_level_percent": -53, "list_of_orders": [{"order": "parallel spins", "energy_meV_per_magnetic_atom": 0}, {"order": "spins opposed in 3/4 of the Fe–Mn pairs at 2.51 Å, 1/4 of the Co–Fe pairs at 2.51 Å and half of the Co–Mn pairs at 2.89 Å", "energy_meV_per_magnetic_atom": 51}, {"order": "spins opposed in 1/4 of the Fe–Mn pairs at 2.51 Å, 1/4 of the Co–Fe pairs at 2.51 Å and half of the Co–Mn pairs at 2.89 Å", "energy_meV_per_magnetic_atom": 73}, {"order": "Fe and Co opposed to Mn (spins opposed in all of the Fe–Mn pairs at 2.51 Å, none of the Co–Fe pairs at 2.51 Å and all of the Co–Mn pairs at 2.89 Å) (1.2 μB on Co)", "energy_meV_per_magnetic_atom": 144}]}, "measured": ["Measured: ordered moment 1.95 μB (polycrystal, for Mn, 295 K, XMCD sum rules).", "Measured: ordered moment 0.82 μB (polycrystal, for Co, 295 K, XMCD sum rules).", "Measured: saturation moment per atom 0.95 μB (quaternary Heusler, Y type, quoted from earlier experiment).", "Measured: saturation moment per atom 1.052 μB (5 K, SQUID magnetometry).", "Measured: saturation moment per atom 1.05 μB (polycrystal, 3 K, vibrating sample magnetometry)."], "structure": {"cell": {"a": 5.789}, "sites": [["Mn", "4a", 0, 0, 0], ["Fe", "4c", 0.25, 0.25, 0.25], ["Co", "4b", 0.5, 0.5, 0.5], ["Ge", "4d", 0.75, 0.75, 0.75]], "relaxed_in": "r²SCAN", "starting_structure": "a calculated one from the Open Quantum Materials Database"}, "ground_state": {"method": "r²SCAN", "program": "dft", "energy_above_hull_meV_per_atom": 158}, "notes_on_the_results": {"notes": ["By their coarse meshes of k-points, the list's energies can be several meV off.", "The polarisation is averaged over about 0.1 eV, and is negative since it favours the minority spin.", "Another structure of this formula, one from the Materials Project in space group F-43m too but with its atoms arranged differently, lies 30 meV per atom below the crystal.", "This is the lowest state found from ten collinear starts. The list's distances and energies, per Mn or Fe or Co atom, are from rougher runs with fewer k-points, on the structure relaxed from parallel spins. With the two compared states relaxed and with the full k-points, the best other state lies 29 meV per Mn or Fe or Co atom higher. The list leaves out further states, from +91 up."]}}